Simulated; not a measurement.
{"formula": "Sc3IrGa2", "space_group": "P4/mmm", "property": "surface energy and work function", "of": {"face": "(0 0 1)", "terminations": ["Sc, with Ir at 1.54 Å beneath it as cut", "Ga, with Sc at 1.69 Å and Ga at 3.38 Å beneath it as cut"]}, "method": {"name": "r²SCAN on a slab", "program": "dft", "known_error": "In our r²SCAN tests, work functions were 0.2 eV too low on average and up to 0.7 (37 faces of 16 crystals), and five elements' mean surface energies within 21% of measurement; compounds' are untested."}, "notes": ["The surface stress is rough: in our test on one face of a metal, it went from 0.8 to 1.9 N/m with the mesh and the thickness.", "The cut breaks 36.5 Sc–Ga (2.89 Å), 9.1 Ir–Ga (3.23 Å) and 9.1 Sc–Sc (3.38 Å) bonds per nm², for the two new faces together.", "The slab's two sides differ, so its energy and stress are their means, and any pair of numbers is in the order of the terminations.", "The slab is bare and stoichiometric. A learned potential (PET-OMat) chose its cut and starting positions, from which r²SCAN relaxed it, with its middle held. A reconstruction may have been missed, and no other thickness was tried.", "The values leave out spin–orbit coupling."], "structure": {"cell": {"a": 3.308, "c": 9.836}, "sites": [["Sc", "1a", 0, 0, 0], ["Sc", "2g", 0, 0, 0.3438], ["Ir", "1d", 0.5, 0.5, 0.5], ["Ga", "2h", 0.5, 0.5, 0.172]], "relaxed_in": "r²SCAN", "starting_structure": "a calculated one from the Alexandria database", "slab": {"atoms": 12, "thickness_A": 19.7, "surface_cell": {"a": 3.31, "b": 3.31, "gamma": 90.0}}}, "values": {"mean_surface_energy_J_per_m2": 1.44, "work_function_eV": [3.26, 4.16], "mean_tensile_surface_stress_averaged_over_directions_N_per_m": 0.9, "outer_atoms_move_out_from_slab_middle_A": [{"Sc": -0.08}, {"Ga": -0.12}]}, "ground_state": {"method": "r²SCAN", "program": "dft", "energy_above_hull_meV_per_atom": 22, "magnetic_order": "none"}, "run_times": {"this_property": ["The learned potential PET-OMat, first guess at the structure, which DFT may not use (6 atoms): 10 s on 4 vCPUs (AMD EPYC).", "The learned potential PET-OMat, screening and relaxations of candidate slabs, 4 runs (at most 112 atoms): from 19 s (1 face) to 4.4 min (14 faces) on 16 vCPUs (AMD EPYC), summing to 7.0 min.", "r²SCAN relaxation in a fixed cell, 4 runs (cell with vacuum): from 17 s (12 atoms, 121 k-points, 4 steps) to 2.8 min (60 atoms, 22 k-points, 8 steps) on 16 vCPUs (Intel Xeon), summing to 5.4 min.", "r²SCAN single point, 4 runs: from 23 s (6 atoms, 2,023 k-points) to 80 s (12 atoms, 289 k-points, cell with vacuum) on 4 vCPUs (Intel Xeon), summing to 3.5 min.", "r²SCAN single point, 4 runs: from 21 s (12 atoms, 1,020 k-points) to 1.9 min (30 atoms, 102 k-points, cell with vacuum) on 16 vCPUs (Intel Xeon), summing to 4.7 min.", "Together these used 4.8 vCPU-hours.", "These runs were for 4 cuts of its faces together."]}}